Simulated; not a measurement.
{"formula": "NaAl(SeO4)2", "space_group": "C2/m", "property": "effective masses", "method": {"name": "r²SCAN without spin–orbit coupling or phonons, as the bare bands' conductivity masses, averaged over each edge's carriers at 300 K", "program": "The DFT code and BoltzTraP2 26.3.1", "known_error": "In our tests against HSE06 with spin–orbit coupling, r²SCAN's mean masses were 8% off for the electrons of 12 semiconductors and 13% off for the holes of nine, which were mostly too light."}, "notes": ["A carrier's mass is the harmonic mean over directions.", "The distance to the next band is the least at one k-point, among the states within 0.1 eV of the edge.", "Coordinates of k are in the reciprocal axes of the conventional cell.", "The remaining notes are on the crystal's structure and ground state.", "The gap in r²SCAN is typically 20 to 30% too narrow, by our tests."], "values": {"electron_mass_mₑ": 0.59, "electron_masses_by_direction_mₑ": {"along b": 0.43, "at 17° from the normal to the bc plane": 0.68, "at 17° from c": 0.76}, "electron_density_of_states_mass_mₑ": 0.59, "effective_density_of_conduction_states_at_300_K_per_cm3": 1.1e+19, "conduction_bottom_at": "Γ", "distance_to_the_next_conduction_band_eV": 1.07, "hole_mass_mₑ": 2.2, "hole_masses_by_direction_mₑ": {"along b": 1.4, "at 18° from [10−1]": 1.7, "at 10° from [101]": 22}, "hole_density_of_states_mass_mₑ": 3.3, "effective_density_of_valence_states_at_300_K_per_cm3": 1.5e+20, "valence_top_at": "zone-boundary point k = (1, 0, 0)", "distance_to_the_next_valence_band_eV": 0.28}, "structure": {"cell": {"a": 8.071, "b": 5.309, "c": 7.074, "beta": 92.5}, "sites": [["Na", "2a", 0, 0, 0], ["Al", "2c", 0, 0, 0.5], ["Se", "4i", 0.3639, 0, 0.7181], ["O", "4i", 0.2288, 0, 0.5375], ["O", "4i", 0.2912, 0, 0.9256], ["O", "8j", 0.0164, 0.2477, 0.3039]], "relaxed_in": "r²SCAN", "starting_structure": "a calculated one, made by putting other elements into a structure from the Materials Project or the Crystallography Open Database and relaxing it with the learned potential PET-OMat"}, "ground_state": {"method": "r²SCAN", "program": "dft", "energy_above_hull_meV_per_atom": 0, "magnetic_order": "none"}, "run_times": {"this_property": ["r²SCAN single point with band energies (12 atoms, 60 k-points, bands at 101 k-points): 17 s on 4 vCPUs (Intel Xeon).", "r²SCAN single point with band energies, 4 runs (12 atoms, 60 k-points): from 5 s (bands at 257 k-points) to 21 s (bands at 301 k-points) on 16 vCPUs, summing to 42 s.", "BoltzTraP2, band interpolation and Boltzmann transport (12 atoms, 4 bands, 619 irreducible k-points): 14 s on 4 vCPUs (Intel Xeon).", "Together these used 13 vCPU-minutes."]}}